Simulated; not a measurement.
{"material": "amorphous Dy₀.₆Si₀.₄O₁.₂₄N₀.₃₁ on GaN", "family": "amorphous insulators on GaN and silicon carbide", "design": {"channel": "GaN", "host": "Dy", "guest": "Si", "share": 0.4, "nitrogen": 0.2}, "what": "one cell of amorphous Dy₀.₆Si₀.₄O₁.₂₄N₀.₃₁", "formula": "Dy25N13O52Si17", "method": "Quenched from the melt with the learned potential PET-MAD, which also gave the vibrations, and relaxed with its cell in r²SCAN (our DFT code). The gap with vibrations is from one snapshot, so its difference from the gap at rest is noisy. A gap is at Γ. It passes over one filled level for every 20 anions, and up to as many empty ones that are spread over fewer than ten atoms. The optical permittivity is from r²SCAN in VASP.", "check_against_measurements": {"summary": "Barriers for holes were compared with 18 photoemission values from three groups, mostly of simple oxides on GaN. A change of insulator within one group's values was 0.63 eV off, against 1.03 eV for predicting no change, but among the metal oxides alone it was hardly better than predicting no change. Barriers for electrons failed the same check (1.6 eV off, no better than no change), and oxynitrides, the interface's own dipole and the other properties are unchecked.", "properties": {"barrier for holes": {"bar": "missed, with an error in a change of 0.63 eV, where 0.5 was allowed and predicting no change gives 1.03", "least_change_taken_as_resolved": "0.65 eV"}}, "failed": {"barrier for electrons": "an error in a change of 1.63 eV, against a bar of 0.50 and 1.60 for predicting no change"}}, "known_limit": "Against 12 measured cases on GaN and SiC, ten of this method's conduction edges were within about 0.8 eV, as often high as low. MgO's was about 3 eV too low, and that of an oxide of Al and Ti 1.5 eV too high. So a change in the barrier for electrons between insulators was no better than predicting none. Where our DFT code holds a lanthanide's 4f shell in the core, it uses pslibrary's PAW files with an added f projector. That projector was set by agreement with VASP, so a repeat in VASP isn't wholly independent.", "caveats": ["The learned potential treated Dy as Y. DFT has Dy with its 4f shell in the core, so the edges leave out any 4f levels.", "By our own rule, a cell is partly crystallised if its cations' strongest Bragg peak is over half a perfect crystal's. Glassy ones have 0.15 to 0.4 of it, and some lie between.", "The hybrid's gaps of these glasses can miss those of real films by about 2 eV either way. Silica's is 9.9 eV against a measured 8.9 (Afanas'ev and Stesmans, 2000), and MgO's barriers on GaN are 2.3 eV for holes and 0.1 for electrons, against a measured 1.2 and 2.8 (Supardan and colleagues, 2019)."], "quench_ps": 13.8, "partly_crystallised": false, "density_g_cm3": 6.219, "optical_permittivity_zz": 3.568, "gap_ev": {"r2scan": 3.131, "hse06": 4.024, "dielectric_dependent_pbe0": 5.01, "dielectric_dependent_pbe0_with_vibrations": 4.662}, "cations": {"Dy": {"anions_around": 6.52, "median_bond_angstrom": 2.33}, "Si": {"anions_around": 4.0, "median_bond_angstrom": 1.654}}, "largest_force_left_ev_angstrom": 0.042, "structure_from_learned_potential": {"lattice_angstrom": [[11.436, 0.0, 0.0], [0.0, 11.436, 0.0], [0.0, 0.0, 11.436]], "sites_fractional": [["O", 0.3527, 0.0634, 0.76], ["Si", 0.6978, 0.3339, 0.1896], ["O", 0.8648, 0.8207, 0.3501], ["O", 0.9163, 0.0445, 0.1911], ["N", 0.5762, 0.634, 0.78], ["O", 0.3123, 0.2106, 0.9884], ["Dy", 0.0721, 0.4188, 0.9366], ["Dy", 0.6823, 0.7372, 0.4052], ["Dy", 0.2249, 0.7508, 0.3478], ["Dy", 0.0132, 0.9754, 0.3771], ["Dy", 0.4204, 0.9502, 0.3876], ["Dy", 0.9903, 0.917, 0.0614], ["Dy", 0.2455, 0.1854, 0.3241], ["N", 0.4059, 0.5001, 0.5154], ["O", 0.1881, 0.337, 0.8023], ["O", 0.3192, 0.6226, 0.2321], ["Dy", 0.4644, 0.5238, 0.3167], ["O", 0.6643, 0.9974, 0.0756], ["O", 0.9144, 0.7447, 0.1317], ["Si", 0.5052, 0.2338, 0.297], ["O", 0.664, 0.9882, 0.8388], ["O", 0.7078, 0.5869, 0.9646], ["Si", 0.434, 0.6361, 0.8266], ["Dy", 0.1586, 0.5057, 0.2161], ["O", 0.0788, 0.2051, 0.651], ["O", 0.9625, 0.5981, 0.9089], ["N", 0.5299, 0.2736, 0.6578], ["O", 0.0802, 0.7917, 0.4924], ["N", 0.3354, 0.8767, 0.2294], ["Si", 0.8511, 0.4085, 0.7047], ["Si", 0.3615, 0.523, 0.9865], ["Dy", 0.7757, 0.4491, 0.4014], ["O", 0.4295, 0.1141, 0.2677], ["Si", 0.5259, 0.1818, 0.5466], ["O", 0.8406, 0.1221, 0.71], ["N", 0.4594, 0.9466, 0.9847], ["N", 0.193, 0.0819, 0.1492], ["O", 0.7355, 0.8736, 0.5671], ["Dy", 0.9984, 0.1499, 0.8345], ["O", 0.5488, 0.2381, 0.9127], ["Si", 0.1691, 0.3157, 0.6653], ["N", 0.4078, 0.4825, 0.8396], ["Si", 0.0673, 0.8474, 0.6241], ["Dy", 0.0344, 0.6051, 0.5389], ["O", 0.1517, 0.4374, 0.5918], ["O", 0.6358, 0.4331, 0.2717], ["Si", 0.6045, 0.936, 0.9593], ["O", 0.162, 0.0595, 0.901], ["Dy", 0.5554, 0.4779, 0.6374], ["O", 0.1033, 0.8781, 0.2386], ["O", 0.9961, 0.451, 0.1182], ["Dy", 0.2445, 0.0675, 0.6072], ["O", 0.7186, 0.3917, 0.7607], ["O", 0.4137, 0.1037, 0.5091], ["Si", 0.3036, 0.7598, 0.6202], ["N", 0.9919, 0.7511, 0.702], ["O", 0.8132, 0.0576, 0.4355], ["O", 0.9404, 0.3487, 0.7991], ["O", 0.8144, 0.2932, 0.2674], ["N", 0.8632, 0.3738, 0.5598], ["O", 0.2054, 0.8642, 0.6726], ["Dy", 0.6636, 0.1799, 0.767], ["O", 0.1489, 0.33, 0.2614], ["O", 0.23, 0.4877, 0.0283], ["O", 0.6257, 0.948, 0.3801], ["O", 0.465, 0.4737, 0.0728], ["O", 0.7419, 0.3875, 0.0678], ["Dy", 0.3767, 0.2573, 0.8009], ["Dy", 0.8294, 0.9252, 0.7426], ["Dy", 0.5978, 0.4293, 0.9371], ["Si", 0.1837, 0.15, 0.0132], ["N", 0.0594, 0.2332, 0.0056], ["O", 0.7957, 0.7343, 0.8155], ["Dy", 0.8523, 0.5625, 0.0787], ["Si", 0.9188, 0.6592, 0.7892], ["O", 0.2231, 0.6365, 0.6177], ["Dy", 0.9215, 0.1897, 0.5393], ["O", 0.0321, 0.1651, 0.3828], ["Dy", 0.4491, 0.7614, 0.1225], ["O", 0.8161, 0.6093, 0.2898], ["O", 0.6592, 0.565, 0.4915], ["O", 0.4035, 0.3309, 0.3016], ["Dy", 0.7349, 0.0623, 0.2368], ["Si", 0.9159, 0.715, 0.2718], ["O", 0.1892, 0.5555, 0.4186], ["Dy", 0.9951, 0.2432, 0.1932], ["O", 0.1866, 0.8734, 0.0339], ["N", 0.6065, 0.2191, 0.1874], ["O", 0.034, 0.649, 0.3138], ["O", 0.9281, 0.9757, 0.8947], ["O", 0.0121, 0.9766, 0.6076], ["O", 0.6334, 0.7941, 0.9654], ["O", 0.892, 0.5513, 0.6958], ["Si", 0.6709, 0.6891, 0.8753], ["O", 0.5552, 0.7013, 0.2765], ["O", 0.5794, 0.231, 0.4208], ["O", 0.2153, 0.0153, 0.4209], ["Dy", 0.3035, 0.9145, 0.8734], ["Si", 0.2669, 0.5202, 0.5332], ["Dy", 0.4708, 0.1286, 0.0617], ["N", 0.3599, 0.7987, 0.4948], ["N", 0.3821, 0.6721, 0.9617], ["O", 0.6299, 0.0799, 0.5804], ["Si", 0.2185, 0.9331, 0.1618], ["O", 0.3738, 0.7434, 0.7439], ["O", 0.2865, 0.2585, 0.616], ["Si", 0.703, 0.9893, 0.4955]]}, "structure_after_r2scan": {"lattice_angstrom": [[11.579, -0.033, 0.268], [-0.033, 11.309, 0.159], [0.268, 0.159, 11.334]], "sites_fractional": [["O", 0.3509, 0.0641, 0.7603], ["Si", 0.6976, 0.335, 0.1862], ["O", 0.8681, 0.8184, 0.3524], ["O", 0.9169, 0.044, 0.1911], ["N", 0.5809, 0.6508, 0.7759], ["O", 0.3101, 0.2089, 0.9832], ["Dy", 0.0716, 0.4221, 0.9354], ["Dy", 0.6827, 0.7366, 0.405], ["Dy", 0.2284, 0.7519, 0.3506], ["Dy", 0.0098, 0.9725, 0.3779], ["Dy", 0.4255, 0.949, 0.384], ["Dy", 0.0005, 0.9226, 0.0597], ["Dy", 0.2401, 0.1863, 0.319], ["N", 0.403, 0.5033, 0.5214], ["O", 0.1881, 0.3319, 0.8018], ["O", 0.3266, 0.6233, 0.2297], ["Dy", 0.4646, 0.5268, 0.3243], ["O", 0.6568, 0.9989, 0.081], ["O", 0.9268, 0.7429, 0.1329], ["Si", 0.502, 0.2366, 0.2935], ["O", 0.6707, 0.988, 0.8413], ["O", 0.7004, 0.5838, 0.9682], ["Si", 0.4402, 0.6433, 0.8233], ["Dy", 0.1584, 0.5127, 0.212], ["O", 0.0812, 0.2008, 0.6512], ["O", 0.9571, 0.5943, 0.9089], ["N", 0.5316, 0.2743, 0.6515], ["O", 0.0812, 0.793, 0.4906], ["N", 0.3385, 0.8806, 0.2281], ["Si", 0.8512, 0.4077, 0.7052], ["Si", 0.362, 0.521, 0.9807], ["Dy", 0.7697, 0.4438, 0.4024], ["O", 0.4246, 0.1182, 0.2672], ["Si", 0.5283, 0.1776, 0.5449], ["O", 0.8434, 0.1251, 0.712], ["N", 0.4601, 0.9475, 0.9816], ["N", 0.1924, 0.0815, 0.1495], ["O", 0.7372, 0.8702, 0.5702], ["Dy", 0.9974, 0.1515, 0.8373], ["O", 0.5443, 0.2327, 0.9086], ["Si", 0.17, 0.3123, 0.6646], ["N", 0.4148, 0.4866, 0.8317], ["Si", 0.0673, 0.8474, 0.6224], ["Dy", 0.03, 0.602, 0.537], ["O", 0.1479, 0.4368, 0.5939], ["O", 0.6388, 0.44, 0.2641], ["Si", 0.6053, 0.9374, 0.9637], ["O", 0.1559, 0.055, 0.9058], ["Dy", 0.5457, 0.4799, 0.6428], ["O", 0.1072, 0.8742, 0.2441], ["O", 0.9929, 0.4545, 0.1209], ["Dy", 0.2468, 0.0661, 0.6064], ["O", 0.7188, 0.3849, 0.7639], ["O", 0.4205, 0.0938, 0.5149], ["Si", 0.2992, 0.7592, 0.6209], ["N", 0.9897, 0.7504, 0.7023], ["O", 0.8177, 0.0596, 0.4364], ["O", 0.9418, 0.3507, 0.7978], ["O", 0.8056, 0.2844, 0.2658], ["N", 0.8687, 0.3781, 0.5579], ["O", 0.2011, 0.8638, 0.672], ["Dy", 0.6637, 0.1798, 0.7624], ["O", 0.1477, 0.336, 0.257], ["O", 0.2278, 0.4896, 0.0217], ["O", 0.6312, 0.9499, 0.3827], ["O", 0.4569, 0.4611, 0.0661], ["O", 0.7513, 0.3837, 0.061], ["Dy", 0.3761, 0.2549, 0.7962], ["Dy", 0.8343, 0.9265, 0.7425], ["Dy", 0.6, 0.4189, 0.9428], ["Si", 0.1812, 0.1499, 0.0116], ["N", 0.0593, 0.2346, 0.0074], ["O", 0.7958, 0.7373, 0.8232], ["Dy", 0.848, 0.5653, 0.0793], ["Si", 0.9128, 0.6583, 0.7905], ["O", 0.2176, 0.6363, 0.6229], ["Dy", 0.9274, 0.1904, 0.5401], ["O", 0.0357, 0.1649, 0.3783], ["Dy", 0.4506, 0.7595, 0.1226], ["O", 0.8139, 0.6094, 0.2916], ["O", 0.653, 0.5599, 0.4898], ["O", 0.4036, 0.3352, 0.3073], ["Dy", 0.7355, 0.069, 0.236], ["Si", 0.9189, 0.7116, 0.2745], ["O", 0.1941, 0.5578, 0.4194], ["Dy", 0.9933, 0.2495, 0.1956], ["O", 0.1937, 0.8706, 0.0377], ["N", 0.6013, 0.2254, 0.1781], ["O", 0.0292, 0.6409, 0.3244], ["O", 0.9279, 0.9746, 0.8956], ["O", 0.0094, 0.9763, 0.6052], ["O", 0.6308, 0.7931, 0.9753], ["O", 0.8834, 0.5539, 0.6972], ["Si", 0.6677, 0.6913, 0.8797], ["O", 0.5564, 0.7076, 0.279], ["O", 0.5794, 0.2263, 0.4127], ["O", 0.2188, 0.0178, 0.4227], ["Dy", 0.3088, 0.911, 0.8755], ["Si", 0.2645, 0.5227, 0.537], ["Dy", 0.464, 0.1267, 0.0622], ["N", 0.3563, 0.7971, 0.4912], ["N", 0.3857, 0.6722, 0.9606], ["O", 0.6333, 0.0799, 0.5818], ["Si", 0.2215, 0.9327, 0.1635], ["O", 0.3716, 0.7466, 0.7408], ["O", 0.2876, 0.2586, 0.6102], ["Si", 0.7067, 0.9877, 0.4972]]}, "run_times": ["r²SCAN and HSE06 on the channel's crystal in our DFT code (4 atoms): 11 s on 16 vCPUs (Intel Xeon).", "melt, quench and vibrations of the glass with PET-MAD, 6 runs (107 atoms): 843 to 2,946 s each on 4 vCPUs (AMD EPYC, Intel Xeon).", "r²SCAN relaxation of the glass in our DFT code, 6 runs (107 atoms): 117 to 665 s each on 16 vCPUs (AMD EPYC, Intel Xeon).", "levels of the glass in our DFT code, once with HSE06 and twice with dielectric-dependent PBE0, 6 runs (107 atoms): 347 to 951 s each on 16 vCPUs (Intel Xeon).", "melt and quench of the insulator on the channel with PET-MAD, 10 runs (291 atoms): 682 to 3,640 s each on 16 vCPUs (AMD EPYC, Intel Xeon).", "r²SCAN relaxation of the stack in our DFT code, 10 runs (381 atoms): 353 to 1,238 s each on 16 vCPUs (AMD EPYC, Intel Xeon)."]}